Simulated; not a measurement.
{"formula": "Ca2NpMoO6", "space_group": "P2_1/c", "property": "band gap", "method": {"name": "HSE06, without phonons or spin–orbit coupling", "program": "dft", "known_error": "We have no test on such magnets, and in our tests on four magnetic dioxides of actinides HSE06 missed the measured gap by 0.3 eV on average."}, "notes": ["Spin–orbit coupling, which is left out, splits a partly filled f shell, and may change this gap markedly.", "An atomic sphere holds only a third to three quarters of a 4d or 5d ion's spin.", "The remaining notes are on the crystal's structure and ground state.", "A partly filled 5f shell has several states in r²SCAN, and a calculation can end in one that is up to 0.1 eV per atom above the lowest, with another gap and another ranking of the magnetic orders.", "The ground state's moments on neptunium are the spins alone, without the orbital moments that spin–orbit coupling brings. The real moments on neptunium, and their order, may be quite different, or they may vanish.", "r²SCAN puts the filled 5f levels of neptunium too high and the empty ones too low, so the real gap may be much wider than r²SCAN's, as it was by 1.5 to 2 eV in our tests of three dioxides.", "r²SCAN+U can choose the wrong magnetic order, or give one to a crystal that really has none."], "caution": "Some of these results are doubtful; see the notes after them.", "structure": {"cell": {"a": 5.606, "b": 5.844, "c": 9.798, "beta": 124.4}, "sites": [["Ca", "4e", 0.2662, 0.056, 0.7504], ["Np", "2a", 0, 0, 0], ["Mo", "2d", 0.5, 0, 0.5], ["O", "4e", 0.1362, 0.051, 0.2527], ["O", "4e", 0.2555, 0.6969, 0.061], ["O", "4e", 0.3681, 0.199, 0.0607]], "relaxed_in": "r²SCAN+U (U = 2.7 eV on Mo)", "starting_structure": "a calculated one from the Alexandria database"}, "values": {"band_gap_eV": 1.63, "gap_type": "direct", "valence_top_at": "Γ", "conduction_bottom_at": "Γ", "least_direct_gap_eV": 1.63, "band_gap_with_spin_orbit_eV": null, "sizes_of_the_largest_moments_within_atomic_spheres_μB": {"Np": 2.0, "Mo": 1.63}}, "ground_state": {"method": "r²SCAN+U", "program": "dft", "energy_above_hull_meV_per_atom": 25, "band_gap_eV": 1.03, "band_gap_with_spin_orbit_eV": 0.93, "magnetic_order": "ferromagnetic"}, "notes_on_the_results": {"notes": ["Both edges belong to the majority spin.", "HSE06 can hold up moments and open a false gap in a compound of a 4d or 5d metal that is really a metal, as many ruthenates and molybdates are.", "HSE06 with spin–orbit coupling isn't set up here for magnets. The change that the coupling makes in r²SCAN+U would leave a gap of 1.54 eV, but what it does to this partly filled shell there needn't hold in HSE06."]}, "run_times": {"this_property": ["HSE06 single point with band energies, 2 runs (20 atoms, 36 k-points, bands at 8 k-points, spin-polarised): 5.8 to 10 min each on 16 vCPUs (Intel Xeon).", "PBEsol+U single point, 2 runs (20 atoms, 12 k-points, spin-polarised): 22 s to 2.3 min each on 4 vCPUs (Intel Xeon).", "PBEsol+U search for the lowest filling of the orbitals (20 atoms, 12 k-points, spin-polarised, light settings): 2.5 min on 4 vCPUs (Intel Xeon).", "Together these used 4.7 vCPU-hours."]}}